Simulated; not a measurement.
{"formula": "Zr6GaC4", "space_group": "Cmcm", "property": "surface energy and work function", "of": {"face": "(0 1 0)", "termination": "2 Zr, with Ga at 0.72 Å beneath it as cut"}, "method": {"name": "r²SCAN on a slab", "program": "dft", "known_error": "In our r²SCAN tests on four faces of Fe and Ni, work functions were 0.25 to 1.0 eV too low, and Fe's mean surface energy matched measurement; other magnets' are untested."}, "notes": ["The slab was started in the crystal's magnetic order, and no other was tried at the face.", "The surface stress is rough: in our test on one face of a metal, it went from 0.8 to 1.9 N/m with the mesh and the thickness.", "The cut breaks 26.8 Zr–Zr (3.28 to 3.40 Å), 13.4 Zr–C (2.38 Å) and 13.4 Zr–Ga (2.73 to 3.29 Å) bonds per nm², for the two new faces together.", "The slab is bare and stoichiometric. A learned potential (PET-OMat) chose its cut and starting positions, from which r²SCAN relaxed it, with its middle held. A reconstruction may have been missed, and no other thickness was tried."], "caution": "The crystal's structure or ground state is in some doubt; see the notes after the results.", "values": {"surface_energy_J_per_m2": 2.78, "work_function_eV": 3.83, "tensile_surface_stress_averaged_over_directions_N_per_m": -0.1, "outer_atoms_move_out_from_slab_middle_A": {"Zr": -0.22}}, "structure": {"cell": {"a": 3.387, "b": 11.233, "c": 17.623}, "sites": [["Zr", "4a", 0, 0, 0], ["Zr", "4c", 0, 0.149, 0.25], ["Zr", "8f", 0, 0.2747, 0.578], ["Zr", "8f", 0, 0.4622, 0.1499], ["Ga", "4c", 0, 0.8391, 0.25], ["C", "8f", 0, 0.0892, 0.1226], ["C", "8f", 0, 0.3613, 0.0401]], "relaxed_in": "r²SCAN", "starting_structure": "a calculated one from the Alexandria database", "slab": {"atoms": 44, "thickness_A": 11.2, "surface_cell": {"a": 3.39, "b": 17.62, "gamma": 90.0}}}, "ground_state": {"method": "r²SCAN", "program": "dft", "energy_above_hull_meV_per_atom": 0, "magnetic_order": "ferromagnetic", "kind_of_order_is_decided_in_this_method": false}, "notes_on_the_results": {"notes": ["The remaining notes are on the crystal's structure and ground state.", "The magnetic order is undecided, since no order with opposed spins was tried. DFT often gives a metal weak moments that the real one lacks, so this one's may not be real."]}, "run_times": {"this_property": ["The learned potential PET-OMat, first guess at the structure, which DFT may not use (22 atoms): 7 s on 4 vCPUs (Intel Xeon).", "The learned potential PET-OMat, screening and relaxations of candidate slabs, 4 runs: from 65 s (at most 96 atoms, 1 face) to 4.8 min (at most 96 atoms, 11 faces) on 16 vCPUs (AMD EPYC), summing to 8.8 min.", "r²SCAN relaxation in a fixed cell, 4 runs (spin-polarised, cell with vacuum): from 2.1 min (22 atoms, 121 k-points, 5 steps) to 9.0 min (88 atoms, 12 k-points, 7 steps) on 16 vCPUs (AMD EPYC), summing to 19 min.", "r²SCAN single point, 8 runs (spin-polarised): from 2.3 min (22 atoms, 256 k-points, cell with vacuum) to 17 min (88 atoms, 24 k-points, cell with vacuum) on 16 vCPUs (AMD EPYC), summing to 41 min.", "Together these used 18 vCPU-hours.", "These runs were for 4 cuts of its faces together."]}}